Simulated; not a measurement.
{"material": "amorphous Zr₀.₈Sm₀.₂O₁.₃₈N₀.₃₅ on 4H-SiC", "family": "amorphous insulators on GaN and silicon carbide", "design": {"channel": "4H-SiC", "host": "Zr", "guest": "Sm", "share": 0.2, "nitrogen": 0.2}, "what": "one periodic stack of amorphous Zr₀.₈Sm₀.₂O₁.₃₈N₀.₃₅ and 4H-SiC(0001), with two interfaces", "formula": "Sm7Zr28C120H24N15O56Si120", "method": "Quenched from the melt with the learned potential PET-MAD, and partly relaxed in r²SCAN (our DFT code) with the channel's inner planes held. The barriers use this stack's line-up, HSE06 edges for the channel, and dielectric-dependent PBE0 edges for the vibrating glass. The channel is two mirrored halves, whose backs are capped with hydrogen and face each other across a gap.", "check_against_measurements": {"summary": "Barriers for holes were compared with 18 photoemission values from three groups, mostly of simple oxides on GaN. A change of insulator within one group's values was 0.63 eV off, against 1.03 eV for predicting no change, but among the metal oxides alone it was hardly better than predicting no change. Barriers for electrons failed the same check (1.6 eV off, no better than no change), and oxynitrides, the interface's own dipole and the other properties are unchecked.", "properties": {"barrier for holes": {"bar": "missed, with an error in a change of 0.63 eV, where 0.5 was allowed and predicting no change gives 1.03", "least_change_taken_as_resolved": "0.65 eV"}}, "failed": {"barrier for electrons": "an error in a change of 1.63 eV, against a bar of 0.50 and 1.60 for predicting no change"}}, "known_limit": "Against 12 measured cases on GaN and SiC, ten of this method's conduction edges were within about 0.8 eV, as often high as low. MgO's was about 3 eV too low, and that of an oxide of Al and Ti 1.5 eV too high. So a change in the barrier for electrons between insulators was no better than predicting none. Where our DFT code holds a lanthanide's 4f shell in the core, it uses pslibrary's PAW files with an added f projector. That projector was set by agreement with VASP, so a repeat in VASP isn't wholly independent.", "caveats": ["The learned potential treated Sm as Y. DFT has Sm with its 4f shell in the core, so the edges leave out any 4f levels.", "By our own rule, a cell is partly crystallised if its cations' strongest Bragg peak is over half a perfect crystal's. Glassy ones have 0.15 to 0.4 of it, and some lie between.", "The hybrid's gaps of these glasses can miss those of real films by about 2 eV either way. Silica's is 9.9 eV against a measured 8.9 (Afanas'ev and Stesmans, 2000), and MgO's barriers on GaN are 2.3 eV for holes and 0.1 for electrons, against a measured 1.2 and 2.8 (Supardan and colleagues, 2019)."], "quench_ps": 13.8, "partly_crystallised": false, "strongest_bragg_peak_of_the_cations": 0.436, "barriers_ev": {"electrons": -0.418, "holes": 1.468}, "r2scan_gap_at_one_k_point_ev": 1.692, "largest_force_left_ev_angstrom": 0.047, "structure_from_learned_potential": {"lattice_angstrom": [[9.228, 5.328, 0.0], [-9.228, 5.328, 0.0], [0.0, 0.0, 44.467]], "sites_fractional": [["Si", 0.0031, 0.5073, 0.6169], ["Si", 0.1663, 0.8421, 0.6168], ["Si", 0.9975, 0.003, 0.6152], ["Si", 0.1684, 0.342, 0.618], ["Si", 0.3346, 0.6746, 0.6146], ["Si", 0.3367, 0.1738, 0.6164], ["Si", 0.501, 0.5043, 0.6151], ["Si", 0.6644, 0.8361, 0.6147], ["Si", 0.5013, 0.0059, 0.6178], ["Si", 0.6665, 0.3363, 0.6168], ["Si", 0.8349, 0.6717, 0.6154], ["Si", 0.8354, 0.1717, 0.617], ["C", 0.167, 0.6737, 0.6022], ["C", 0.3349, 0.0055, 0.6028], ["C", 0.1671, 0.1724, 0.6034], ["C", 0.3339, 0.5053, 0.6021], ["C", 0.5008, 0.8396, 0.6016], ["C", 0.5017, 0.3379, 0.6018], ["C", 0.6677, 0.6708, 0.6017], ["C", 0.8319, 0.0036, 0.6021], ["C", 0.6683, 0.1704, 0.6028], ["C", 0.8343, 0.5033, 0.603], ["C", 0.9999, 0.8381, 0.6013], ["C", 0.0015, 0.339, 0.603], ["Si", 0.1664, 0.6679, 0.5597], ["Si", 0.3337, 0.0008, 0.5601], ["Si", 0.1669, 0.1679, 0.5602], ["Si", 0.333, 0.5004, 0.5596], ["Si", 0.5001, 0.8347, 0.5594], ["Si", 0.5002, 0.3336, 0.5596], ["Si", 0.6669, 0.6673, 0.5593], ["Si", 0.8329, 0.0007, 0.5595], ["Si", 0.6668, 0.1671, 0.5601], ["Si", 0.8335, 0.5001, 0.56], ["Si", 0.0002, 0.8341, 0.5593], ["Si", 0.0002, 0.3344, 0.5601], ["C", 0.1667, 0.5, 0.5456], ["C", 0.3333, 0.8333, 0.5456], ["C", 0.1667, 1.0, 0.5456], ["C", 0.3333, 0.3333, 0.5456], ["C", 0.5, 0.6667, 0.5456], ["C", 0.5, 0.1667, 0.5456], ["C", 0.6667, 0.5, 0.5456], ["C", 0.8333, 0.8333, 0.5456], ["C", 0.6667, 1.0, 0.5456], ["C", 0.8333, 0.3333, 0.5456], ["C", 0.0, 0.6667, 0.5456], ["C", 0.0, 0.1667, 0.5456], ["Si", 0.1667, 0.5, 0.503], ["Si", 0.3333, 0.8333, 0.503], ["Si", 0.1667, 1.0, 0.503], ["Si", 0.3333, 0.3333, 0.503], ["Si", 0.5, 0.6667, 0.503], ["Si", 0.5, 0.1667, 0.503], ["Si", 0.6667, 0.5, 0.503], ["Si", 0.8333, 0.8333, 0.503], ["Si", 0.6667, 1.0, 0.503], ["Si", 0.8333, 0.3333, 0.503], ["Si", 0.0, 0.6667, 0.503], ["Si", 0.0, 0.1667, 0.503], ["C", 0.1667, 0.6667, 0.4889], ["C", 0.3333, 0.0, 0.4889], ["C", 0.1667, 0.1667, 0.4889], ["C", 0.3333, 0.5, 0.4889], ["C", 0.5, 0.8333, 0.4889], ["C", 0.5, 0.3333, 0.4889], ["C", 0.6667, 0.6667, 0.4889], ["C", 0.8333, 0.0, 0.4889], ["C", 0.6667, 0.1667, 0.4889], ["C", 0.8333, 0.5, 0.4889], ["C", 0.0, 0.8333, 0.4889], ["C", 0.0, 0.3333, 0.4889], ["Si", 0.1667, 0.6667, 0.4464], ["Si", 0.3333, 0.0, 0.4464], ["Si", 0.1667, 0.1667, 0.4464], ["Si", 0.3333, 0.5, 0.4464], ["Si", 0.5, 0.8333, 0.4464], ["Si", 0.5, 0.3333, 0.4464], ["Si", 0.6667, 0.6667, 0.4464], ["Si", 0.8333, 0.0, 0.4464], ["Si", 0.6667, 0.1667, 0.4464], ["Si", 0.8333, 0.5, 0.4464], ["Si", 0.0, 0.8333, 0.4464], ["Si", 0.0, 0.3333, 0.4464], ["C", 1.0, 0.5, 0.4324], ["C", 0.1667, 0.8333, 0.4324], ["C", 0.0, 0.0, 0.4324], ["C", 0.1667, 0.3333, 0.4324], ["C", 0.3333, 0.6667, 0.4324], ["C", 0.3333, 0.1667, 0.4324], ["C", 0.5, 0.5, 0.4324], ["C", 0.6667, 0.8333, 0.4324], ["C", 0.5, 1.0, 0.4324], ["C", 0.6667, 0.3333, 0.4324], ["C", 0.8333, 0.6667, 0.4324], ["C", 0.8333, 0.1667, 0.4324], ["Si", 1.0, 0.5, 0.3898], ["Si", 0.1667, 0.8333, 0.3898], ["Si", 0.0, 0.0, 0.3898], ["Si", 0.1667, 0.3333, 0.3898], ["Si", 0.3333, 0.6667, 0.3898], ["Si", 0.3333, 0.1667, 0.3898], ["Si", 0.5, 0.5, 0.3898], ["Si", 0.6667, 0.8333, 0.3898], ["Si", 0.5, 1.0, 0.3898], ["Si", 0.6667, 0.3333, 0.3898], ["Si", 0.8333, 0.6667, 0.3898], ["Si", 0.8333, 0.1667, 0.3898], ["C", 0.1667, 0.6667, 0.3756], ["C", 0.3333, 0.0, 0.3756], ["C", 0.1667, 0.1667, 0.3756], ["C", 0.3333, 0.5, 0.3756], ["C", 0.5, 0.8333, 0.3756], ["C", 0.5, 0.3333, 0.3756], ["C", 0.6667, 0.6667, 0.3756], ["C", 0.8333, 0.0, 0.3756], ["C", 0.6667, 0.1667, 0.3756], ["C", 0.8333, 0.5, 0.3756], ["C", 0.0, 0.8333, 0.3756], ["C", 0.0, 0.3333, 0.3756], ["H", 0.1667, 0.6667, 0.3515], ["H", 0.3333, 0.0, 0.3515], ["H", 0.1667, 0.1667, 0.3515], ["H", 0.3333, 0.5, 0.3515], ["H", 0.5, 0.8333, 0.3515], ["H", 0.5, 0.3333, 0.3515], ["H", 0.6667, 0.6667, 0.3515], ["H", 0.8333, 0.0, 0.3515], ["H", 0.6667, 0.1667, 0.3515], ["H", 0.8333, 0.5, 0.3515], ["H", 0.0, 0.8333, 0.3515], ["H", 0.0, 0.3333, 0.3515], ["Si", 0.0072, 0.5049, 0.0001], ["Si", 0.1709, 0.8374, 0.0003], ["Si", 0.9992, 0.9989, 0.9982], ["Si", 0.1663, 0.3309, 0.9984], ["Si", 0.3316, 0.6623, 0.0007], ["Si", 0.3422, 0.1673, 0.9998], ["Si", 0.4981, 0.4985, 0.9986], ["Si", 0.6626, 0.83, 0.9983], ["Si", 0.4956, 0.9892, 0.9967], ["Si", 0.6688, 0.3341, 0.0014], ["Si", 0.8345, 0.6666, 0.9997], ["Si", 0.8307, 0.1675, 0.997], ["C", 0.1704, 0.6704, 0.0149], ["C", 0.3377, 0.9997, 0.0137], ["C", 0.1687, 0.1645, 0.0124], ["C", 0.3317, 0.4959, 0.0136], ["C", 0.4993, 0.8299, 0.0136], ["C", 0.5028, 0.3359, 0.0144], ["C", 0.6668, 0.666, 0.0127], ["C", 0.8318, 0.9993, 0.0118], ["C", 0.6628, 0.1618, 0.0126], ["C", 0.8365, 0.5015, 0.014], ["C", 0.0001, 0.8338, 0.0133], ["C", 0.9997, 0.3319, 0.0129], ["Si", 0.1675, 0.6675, 0.0569], ["Si", 0.3348, 0.9999, 0.0563], ["Si", 0.1668, 0.1662, 0.0558], ["Si", 0.3328, 0.4989, 0.0563], ["Si", 0.5001, 0.8334, 0.0563], ["Si", 0.5002, 0.3339, 0.0567], ["Si", 0.6666, 0.6667, 0.0561], ["Si", 0.8331, 0.0001, 0.0556], ["Si", 0.6656, 0.165, 0.0558], ["Si", 0.8339, 0.5005, 0.0567], ["Si", 0.9998, 0.8336, 0.0563], ["Si", 0.9998, 0.3327, 0.0559], ["C", 0.1667, 0.5, 0.0707], ["C", 0.3333, 0.8333, 0.0707], ["C", 0.1667, 1.0, 0.0707], ["C", 0.3333, 0.3333, 0.0707], ["C", 0.5, 0.6667, 0.0707], ["C", 0.5, 0.1667, 0.0707], ["C", 0.6667, 0.5, 0.0707], ["C", 0.8333, 0.8333, 0.0707], ["C", 0.6667, 1.0, 0.0707], ["C", 0.8333, 0.3333, 0.0707], ["C", 0.0, 0.6667, 0.0707], ["C", 0.0, 0.1667, 0.0707], ["Si", 0.1667, 0.5, 0.1132], ["Si", 0.3333, 0.8333, 0.1132], ["Si", 0.1667, 1.0, 0.1132], ["Si", 0.3333, 0.3333, 0.1132], ["Si", 0.5, 0.6667, 0.1132], ["Si", 0.5, 0.1667, 0.1132], ["Si", 0.6667, 0.5, 0.1132], ["Si", 0.8333, 0.8333, 0.1132], ["Si", 0.6667, 1.0, 0.1132], ["Si", 0.8333, 0.3333, 0.1132], ["Si", 0.0, 0.6667, 0.1132], ["Si", 0.0, 0.1667, 0.1132], ["C", 0.1667, 0.6667, 0.1274], ["C", 0.3333, 0.0, 0.1274], ["C", 0.1667, 0.1667, 0.1274], ["C", 0.3333, 0.5, 0.1274], ["C", 0.5, 0.8333, 0.1274], ["C", 0.5, 0.3333, 0.1274], ["C", 0.6667, 0.6667, 0.1274], ["C", 0.8333, 0.0, 0.1274], ["C", 0.6667, 0.1667, 0.1274], ["C", 0.8333, 0.5, 0.1274], ["C", 0.0, 0.8333, 0.1274], ["C", 0.0, 0.3333, 0.1274], ["Si", 0.1667, 0.6667, 0.1699], ["Si", 0.3333, 0.0, 0.1699], ["Si", 0.1667, 0.1667, 0.1699], ["Si", 0.3333, 0.5, 0.1699], ["Si", 0.5, 0.8333, 0.1699], ["Si", 0.5, 0.3333, 0.1699], ["Si", 0.6667, 0.6667, 0.1699], ["Si", 0.8333, 0.0, 0.1699], ["Si", 0.6667, 0.1667, 0.1699], ["Si", 0.8333, 0.5, 0.1699], ["Si", 0.0, 0.8333, 0.1699], ["Si", 0.0, 0.3333, 0.1699], ["C", 1.0, 0.5, 0.1839], ["C", 0.1667, 0.8333, 0.1839], ["C", 0.0, 0.0, 0.1839], ["C", 0.1667, 0.3333, 0.1839], ["C", 0.3333, 0.6667, 0.1839], ["C", 0.3333, 0.1667, 0.1839], ["C", 0.5, 0.5, 0.1839], ["C", 0.6667, 0.8333, 0.1839], ["C", 0.5, 1.0, 0.1839], ["C", 0.6667, 0.3333, 0.1839], ["C", 0.8333, 0.6667, 0.1839], ["C", 0.8333, 0.1667, 0.1839], ["Si", 1.0, 0.5, 0.2265], ["Si", 0.1667, 0.8333, 0.2265], ["Si", 0.0, 0.0, 0.2265], ["Si", 0.1667, 0.3333, 0.2265], ["Si", 0.3333, 0.6667, 0.2265], ["Si", 0.3333, 0.1667, 0.2265], ["Si", 0.5, 0.5, 0.2265], ["Si", 0.6667, 0.8333, 0.2265], ["Si", 0.5, 1.0, 0.2265], ["Si", 0.6667, 0.3333, 0.2265], ["Si", 0.8333, 0.6667, 0.2265], ["Si", 0.8333, 0.1667, 0.2265], ["C", 0.1667, 0.6667, 0.2407], ["C", 0.3333, 0.0, 0.2407], ["C", 0.1667, 0.1667, 0.2407], ["C", 0.3333, 0.5, 0.2407], ["C", 0.5, 0.8333, 0.2407], ["C", 0.5, 0.3333, 0.2407], ["C", 0.6667, 0.6667, 0.2407], ["C", 0.8333, 0.0, 0.2407], ["C", 0.6667, 0.1667, 0.2407], ["C", 0.8333, 0.5, 0.2407], ["C", 0.0, 0.8333, 0.2407], ["C", 0.0, 0.3333, 0.2407], ["H", 0.1667, 0.6667, 0.2647], ["H", 0.3333, 0.0, 0.2647], ["H", 0.1667, 0.1667, 0.2647], ["H", 0.3333, 0.5, 0.2647], ["H", 0.5, 0.8333, 0.2647], ["H", 0.5, 0.3333, 0.2647], ["H", 0.6667, 0.6667, 0.2647], ["H", 0.8333, 0.0, 0.2647], ["H", 0.6667, 0.1667, 0.2647], ["H", 0.8333, 0.5, 0.2647], ["H", 0.0, 0.8333, 0.2647], ["H", 0.0, 0.3333, 0.2647], ["O", 0.9881, 0.0026, 0.8225], ["O", 0.8811, 0.4837, 0.9132], ["O", 0.4785, 0.9013, 0.7238], ["Zr", 0.8959, 0.1784, 0.6968], ["O", 0.8831, 0.5545, 0.7205], ["O", 0.34, 0.6872, 0.6517], ["O", 0.7239, 0.1338, 0.8051], ["O", 0.1688, 0.8466, 0.9633], ["N", 0.1677, 0.6884, 0.7069], ["O", 0.9652, 0.6234, 0.784], ["Zr", 0.7728, 0.9551, 0.8045], ["Zr", 0.4975, 0.4977, 0.6952], ["O", 0.6888, 0.6471, 0.7074], ["N", 0.3966, 0.6153, 0.7064], ["Zr", 0.499, 0.5222, 0.8085], ["O", 0.7443, 0.9834, 0.8493], ["Sm", 0.8177, 0.3815, 0.8069], ["Zr", 0.9979, 0.678, 0.6844], ["O", 0.3411, 0.1786, 0.6534], ["N", 0.2542, 0.7094, 0.763], ["O", 0.7018, 0.1739, 0.71], ["O", 0.0454, 0.4321, 0.7848], ["Zr", 0.9849, 0.8098, 0.804], ["O", 0.1617, 0.3215, 0.9609], ["Zr", 0.1956, 0.5304, 0.6844], ["Zr", 0.176, 0.6384, 0.8085], ["N", 0.3206, 0.5705, 0.8162], ["O", 0.0299, 0.1819, 0.907], ["N", 0.1442, 0.9588, 0.7683], ["Zr", 0.2552, 0.9198, 0.8704], ["N", 0.8188, 0.1709, 0.9578], ["O", 0.4496, 0.9463, 0.8797], ["Zr", 0.6438, 0.099, 0.8594], ["O", 0.7256, 0.1267, 0.9011], ["O", 0.3613, 0.171, 0.9634], ["Zr", 0.812, 0.8295, 0.6828], ["O", 0.3119, 0.6107, 0.8991], ["N", 0.0726, 0.538, 0.8482], ["Zr", 0.9779, 0.9786, 0.7438], ["O", 0.8944, 0.7067, 0.8436], ["Sm", 0.9993, 0.352, 0.933], ["O", 0.5036, 0.5062, 0.6517], ["Zr", 0.5, 0.844, 0.6812], ["O", 0.6483, 0.8224, 0.9607], ["Zr", 0.911, 0.5549, 0.871], ["O", 0.8972, 0.8997, 0.8888], ["Zr", 0.0365, 0.5386, 0.7447], ["O", 0.0381, 0.3872, 0.7147], ["O", 0.8419, 0.6808, 0.6522], ["Zr", 0.2722, 0.8994, 0.7399], ["O", 0.842, 0.8178, 0.7741], ["O", 0.0971, 0.7515, 0.8945], ["Sm", 0.8167, 0.9815, 0.9292], ["O", 0.8404, 0.6646, 0.9611], ["O", 0.848, 0.1731, 0.6538], ["Zr", 0.6257, 0.1605, 0.9378], ["O", 0.3322, 0.0445, 0.7043], ["O", 0.1515, 0.8527, 0.6533], ["N", 0.5044, 0.0049, 0.6565], ["O", 0.6148, 0.8947, 0.772], ["Zr", 0.4446, 0.7163, 0.7512], ["Sm", 0.1957, 0.1557, 0.9362], ["Zr", 0.6421, 0.103, 0.7582], ["O", 0.6454, 0.4565, 0.8002], ["O", 0.6187, 0.7876, 0.9023], ["O", 0.6543, 0.732, 0.8232], ["O", 0.0202, 0.5281, 0.6541], ["O", 0.2029, 0.8666, 0.8236], ["O", 0.3344, 0.6556, 0.9638], ["Zr", 0.5401, 0.3305, 0.8663], ["O", 0.4387, 0.4487, 0.8529], ["Sm", 0.6539, 0.4908, 0.934], ["O", 0.9869, 0.9968, 0.6524], ["Sm", 0.1162, 0.2774, 0.799], ["N", 0.0042, 0.8621, 0.705], ["O", 0.4553, 0.1369, 0.8393], ["Zr", 0.5435, 0.1858, 0.6862], ["N", 0.2237, 0.0857, 0.8817], ["O", 0.6555, 0.3264, 0.6535], ["O", 0.9971, 0.9994, 0.9603], ["O", 0.6562, 0.8301, 0.6524], ["Sm", 0.6956, 0.504, 0.7507], ["Zr", 0.0219, 0.6805, 0.9396], ["O", 0.6727, 0.3385, 0.9641], ["O", 0.3226, 0.2794, 0.7958], ["Zr", 0.2538, 0.4986, 0.8607], ["Zr", 0.4554, 0.7702, 0.9313], ["O", 0.5431, 0.2729, 0.9082], ["O", 0.1732, 0.364, 0.6548], ["N", 0.7331, 0.3377, 0.8549], ["O", 0.5003, 0.4988, 0.9618], ["O", 0.5333, 0.3473, 0.7138], ["N", 0.4434, 0.0683, 0.7667], ["O", 0.7543, 0.3275, 0.7602], ["N", 0.7974, 0.9691, 0.7104], ["Zr", 0.3287, 0.0925, 0.7993], ["Zr", 0.7206, 0.7504, 0.8683], ["O", 0.933, 0.1088, 0.7713], ["O", 0.69, 0.5557, 0.8842], ["O", 0.093, 0.1512, 0.7094], ["O", 0.1143, 0.2874, 0.8475], ["Zr", 0.1655, 0.0476, 0.6821], ["Zr", 0.0465, 0.0885, 0.8683], ["N", 0.49, 0.9674, 0.956], ["O", 0.5107, 0.5687, 0.7625], ["N", 0.0318, 0.5298, 0.9624]]}, "structure_after_r2scan": {"lattice_angstrom": [[9.228, 5.328, 0.0], [-9.228, 5.328, 0.0], [0.0, 0.0, 44.467]], "sites_fractional": [["Si", 0.0015, 0.5028, 0.6168], ["Si", 0.1644, 0.8378, 0.6172], ["Si", 0.9957, 0.9992, 0.6159], ["Si", 0.1667, 0.337, 0.6179], ["Si", 0.333, 0.6703, 0.6148], ["Si", 0.3353, 0.1701, 0.617], ["Si", 0.5, 0.5014, 0.615], ["Si", 0.6635, 0.8327, 0.6149], ["Si", 0.4994, 0.0013, 0.6179], ["Si", 0.665, 0.3328, 0.6171], ["Si", 0.8332, 0.6673, 0.6155], ["Si", 0.8338, 0.1681, 0.617], ["C", 0.1659, 0.6704, 0.6025], ["C", 0.3332, 0.0022, 0.6031], ["C", 0.1658, 0.1684, 0.6038], ["C", 0.3324, 0.5018, 0.6023], ["C", 0.4994, 0.8357, 0.6019], ["C", 0.5001, 0.3346, 0.6021], ["C", 0.6669, 0.6679, 0.6017], ["C", 0.8309, 0.0006, 0.6023], ["C", 0.6667, 0.1673, 0.603], ["C", 0.8329, 0.4996, 0.6031], ["C", 0.9985, 0.8348, 0.6017], ["C", 0.0002, 0.3353, 0.603], ["Si", 0.1663, 0.6675, 0.5598], ["Si", 0.3334, 0.0002, 0.5602], ["Si", 0.1666, 0.167, 0.5603], ["Si", 0.3327, 0.4998, 0.5597], ["Si", 0.4999, 0.8341, 0.5595], ["Si", 0.4999, 0.333, 0.5597], ["Si", 0.6669, 0.6669, 0.5594], ["Si", 0.8328, 0.0, 0.5596], ["Si", 0.6665, 0.1665, 0.5602], ["Si", 0.8332, 0.4994, 0.56], ["Si", 0.9999, 0.8336, 0.5595], ["Si", 0.0, 0.3337, 0.5601], ["C", 0.1667, 0.5, 0.5456], ["C", 0.3333, 0.8333, 0.5456], ["C", 0.1667, 1.0, 0.5456], ["C", 0.3333, 0.3333, 0.5456], ["C", 0.5, 0.6667, 0.5456], ["C", 0.5, 0.1667, 0.5456], ["C", 0.6667, 0.5, 0.5456], ["C", 0.8333, 0.8333, 0.5456], ["C", 0.6667, 1.0, 0.5456], ["C", 0.8333, 0.3333, 0.5456], ["C", 0.0, 0.6667, 0.5456], ["C", 0.0, 0.1667, 0.5456], ["Si", 0.1667, 0.5, 0.503], ["Si", 0.3333, 0.8333, 0.503], ["Si", 0.1667, 1.0, 0.503], ["Si", 0.3333, 0.3333, 0.503], ["Si", 0.5, 0.6667, 0.503], ["Si", 0.5, 0.1667, 0.503], ["Si", 0.6667, 0.5, 0.503], ["Si", 0.8333, 0.8333, 0.503], ["Si", 0.6667, 1.0, 0.503], ["Si", 0.8333, 0.3333, 0.503], ["Si", 0.0, 0.6667, 0.503], ["Si", 0.0, 0.1667, 0.503], ["C", 0.1667, 0.6667, 0.4889], ["C", 0.3333, 0.0, 0.4889], ["C", 0.1667, 0.1667, 0.4889], ["C", 0.3333, 0.5, 0.4889], ["C", 0.5, 0.8333, 0.4889], ["C", 0.5, 0.3333, 0.4889], ["C", 0.6667, 0.6667, 0.4889], ["C", 0.8333, 0.0, 0.4889], ["C", 0.6667, 0.1667, 0.4889], ["C", 0.8333, 0.5, 0.4889], ["C", 0.0, 0.8333, 0.4889], ["C", 0.0, 0.3333, 0.4889], ["Si", 0.1667, 0.6667, 0.4464], ["Si", 0.3333, 0.0, 0.4464], ["Si", 0.1667, 0.1667, 0.4464], ["Si", 0.3333, 0.5, 0.4464], ["Si", 0.5, 0.8333, 0.4464], ["Si", 0.5, 0.3333, 0.4464], ["Si", 0.6667, 0.6667, 0.4464], ["Si", 0.8333, 0.0, 0.4464], ["Si", 0.6667, 0.1667, 0.4464], ["Si", 0.8333, 0.5, 0.4464], ["Si", 0.0, 0.8333, 0.4464], ["Si", 0.0, 0.3333, 0.4464], ["C", 1.0, 0.5, 0.4324], ["C", 0.1667, 0.8333, 0.4324], ["C", 0.0, 0.0, 0.4324], ["C", 0.1667, 0.3333, 0.4324], ["C", 0.3333, 0.6667, 0.4324], ["C", 0.3333, 0.1667, 0.4324], ["C", 0.5, 0.5, 0.4324], ["C", 0.6667, 0.8333, 0.4324], ["C", 0.5, 1.0, 0.4324], ["C", 0.6667, 0.3333, 0.4324], ["C", 0.8333, 0.6667, 0.4324], ["C", 0.8333, 0.1667, 0.4324], ["Si", 1.0, 0.5, 0.3898], ["Si", 0.1667, 0.8333, 0.3898], ["Si", 0.0, 0.0, 0.3898], ["Si", 0.1667, 0.3333, 0.3898], ["Si", 0.3333, 0.6667, 0.3898], ["Si", 0.3333, 0.1667, 0.3898], ["Si", 0.5, 0.5, 0.3898], ["Si", 0.6667, 0.8333, 0.3898], ["Si", 0.5, 1.0, 0.3898], ["Si", 0.6667, 0.3333, 0.3898], ["Si", 0.8333, 0.6667, 0.3898], ["Si", 0.8333, 0.1667, 0.3898], ["C", 0.1667, 0.6667, 0.3756], ["C", 0.3333, 0.0, 0.3756], ["C", 0.1667, 0.1667, 0.3756], ["C", 0.3333, 0.5, 0.3756], ["C", 0.5, 0.8333, 0.3756], ["C", 0.5, 0.3333, 0.3756], ["C", 0.6667, 0.6667, 0.3756], ["C", 0.8333, 0.0, 0.3756], ["C", 0.6667, 0.1667, 0.3756], ["C", 0.8333, 0.5, 0.3756], ["C", 0.0, 0.8333, 0.3756], ["C", 0.0, 0.3333, 0.3756], ["H", 0.1667, 0.6667, 0.3515], ["H", 0.3333, 0.0, 0.3515], ["H", 0.1667, 0.1667, 0.3515], ["H", 0.3333, 0.5, 0.3515], ["H", 0.5, 0.8333, 0.3515], ["H", 0.5, 0.3333, 0.3515], ["H", 0.6667, 0.6667, 0.3515], ["H", 0.8333, 0.0, 0.3515], ["H", 0.6667, 0.1667, 0.3515], ["H", 0.8333, 0.5, 0.3515], ["H", 0.0, 0.8333, 0.3515], ["H", 0.0, 0.3333, 0.3515], ["Si", 0.0061, 0.504, 0.0006], ["Si", 0.1694, 0.8359, 0.0008], ["Si", 0.0006, 0.9982, 0.9989], ["Si", 0.167, 0.3298, 0.9988], ["Si", 0.3315, 0.6623, 0.0008], ["Si", 0.3427, 0.1658, 0.0012], ["Si", 0.4962, 0.4964, 0.9998], ["Si", 0.6607, 0.8276, 0.9989], ["Si", 0.4951, 0.9883, 0.9974], ["Si", 0.6678, 0.3339, 0.0015], ["Si", 0.8337, 0.6657, 0.0003], ["Si", 0.8313, 0.1676, 0.9972], ["C", 0.1701, 0.6697, 0.0151], ["C", 0.3362, 0.9971, 0.0145], ["C", 0.1693, 0.164, 0.0131], ["C", 0.3307, 0.4961, 0.0141], ["C", 0.4986, 0.8289, 0.0142], ["C", 0.5028, 0.3351, 0.0152], ["C", 0.666, 0.6646, 0.0133], ["C", 0.8317, 0.9984, 0.0118], ["C", 0.6629, 0.1621, 0.0127], ["C", 0.8354, 0.5004, 0.0143], ["C", 0.9995, 0.8326, 0.0138], ["C", 0.0002, 0.3314, 0.0131], ["Si", 0.1676, 0.6674, 0.0569], ["Si", 0.3344, 0.9991, 0.0566], ["Si", 0.1669, 0.1662, 0.0561], ["Si", 0.3325, 0.4989, 0.0565], ["Si", 0.4996, 0.833, 0.0564], ["Si", 0.5005, 0.3339, 0.057], ["Si", 0.6665, 0.6663, 0.0562], ["Si", 0.8329, 0.9998, 0.0555], ["Si", 0.6654, 0.165, 0.0558], ["Si", 0.8337, 0.5002, 0.0567], ["Si", 0.9997, 0.8333, 0.0565], ["Si", 0.9998, 0.3326, 0.0559], ["C", 0.1667, 0.5, 0.0707], ["C", 0.3333, 0.8333, 0.0707], ["C", 0.1667, 1.0, 0.0707], ["C", 0.3333, 0.3333, 0.0707], ["C", 0.5, 0.6667, 0.0707], ["C", 0.5, 0.1667, 0.0707], ["C", 0.6667, 0.5, 0.0707], ["C", 0.8333, 0.8333, 0.0707], ["C", 0.6667, 1.0, 0.0707], ["C", 0.8333, 0.3333, 0.0707], ["C", 0.0, 0.6667, 0.0707], ["C", 0.0, 0.1667, 0.0707], ["Si", 0.1667, 0.5, 0.1132], ["Si", 0.3333, 0.8333, 0.1132], ["Si", 0.1667, 1.0, 0.1132], ["Si", 0.3333, 0.3333, 0.1132], ["Si", 0.5, 0.6667, 0.1132], ["Si", 0.5, 0.1667, 0.1132], ["Si", 0.6667, 0.5, 0.1132], ["Si", 0.8333, 0.8333, 0.1132], ["Si", 0.6667, 1.0, 0.1132], ["Si", 0.8333, 0.3333, 0.1132], ["Si", 0.0, 0.6667, 0.1132], ["Si", 0.0, 0.1667, 0.1132], ["C", 0.1667, 0.6667, 0.1274], ["C", 0.3333, 0.0, 0.1274], ["C", 0.1667, 0.1667, 0.1274], ["C", 0.3333, 0.5, 0.1274], ["C", 0.5, 0.8333, 0.1274], ["C", 0.5, 0.3333, 0.1274], ["C", 0.6667, 0.6667, 0.1274], ["C", 0.8333, 0.0, 0.1274], ["C", 0.6667, 0.1667, 0.1274], ["C", 0.8333, 0.5, 0.1274], ["C", 0.0, 0.8333, 0.1274], ["C", 0.0, 0.3333, 0.1274], ["Si", 0.1667, 0.6667, 0.1699], ["Si", 0.3333, 0.0, 0.1699], ["Si", 0.1667, 0.1667, 0.1699], ["Si", 0.3333, 0.5, 0.1699], ["Si", 0.5, 0.8333, 0.1699], ["Si", 0.5, 0.3333, 0.1699], ["Si", 0.6667, 0.6667, 0.1699], ["Si", 0.8333, 0.0, 0.1699], ["Si", 0.6667, 0.1667, 0.1699], ["Si", 0.8333, 0.5, 0.1699], ["Si", 0.0, 0.8333, 0.1699], ["Si", 0.0, 0.3333, 0.1699], ["C", 1.0, 0.5, 0.1839], ["C", 0.1667, 0.8333, 0.1839], ["C", 0.0, 0.0, 0.1839], ["C", 0.1667, 0.3333, 0.1839], ["C", 0.3333, 0.6667, 0.1839], ["C", 0.3333, 0.1667, 0.1839], ["C", 0.5, 0.5, 0.1839], ["C", 0.6667, 0.8333, 0.1839], ["C", 0.5, 1.0, 0.1839], ["C", 0.6667, 0.3333, 0.1839], ["C", 0.8333, 0.6667, 0.1839], ["C", 0.8333, 0.1667, 0.1839], ["Si", 1.0, 0.5, 0.2265], ["Si", 0.1667, 0.8333, 0.2265], ["Si", 0.0, 0.0, 0.2265], ["Si", 0.1667, 0.3333, 0.2265], ["Si", 0.3333, 0.6667, 0.2265], ["Si", 0.3333, 0.1667, 0.2265], ["Si", 0.5, 0.5, 0.2265], ["Si", 0.6667, 0.8333, 0.2265], ["Si", 0.5, 1.0, 0.2265], ["Si", 0.6667, 0.3333, 0.2265], ["Si", 0.8333, 0.6667, 0.2265], ["Si", 0.8333, 0.1667, 0.2265], ["C", 0.1667, 0.6667, 0.2407], ["C", 0.3333, 0.0, 0.2407], ["C", 0.1667, 0.1667, 0.2407], ["C", 0.3333, 0.5, 0.2407], ["C", 0.5, 0.8333, 0.2407], ["C", 0.5, 0.3333, 0.2407], ["C", 0.6667, 0.6667, 0.2407], ["C", 0.8333, 0.0, 0.2407], ["C", 0.6667, 0.1667, 0.2407], ["C", 0.8333, 0.5, 0.2407], ["C", 0.0, 0.8333, 0.2407], ["C", 0.0, 0.3333, 0.2407], ["H", 0.1667, 0.6667, 0.2647], ["H", 0.3333, 0.0, 0.2647], ["H", 0.1667, 0.1667, 0.2647], ["H", 0.3333, 0.5, 0.2647], ["H", 0.5, 0.8333, 0.2647], ["H", 0.5, 0.3333, 0.2647], ["H", 0.6667, 0.6667, 0.2647], ["H", 0.8333, 0.0, 0.2647], ["H", 0.6667, 0.1667, 0.2647], ["H", 0.8333, 0.5, 0.2647], ["H", 0.0, 0.8333, 0.2647], ["H", 0.0, 0.3333, 0.2647], ["O", 0.9776, 0.9822, 0.8223], ["O", 0.874, 0.4825, 0.9136], ["O", 0.4753, 0.8834, 0.7241], ["Zr", 0.8949, 0.1641, 0.6959], ["O", 0.8796, 0.538, 0.7202], ["O", 0.3372, 0.6794, 0.6522], ["O", 0.7161, 0.1045, 0.8066], ["O", 0.1653, 0.844, 0.9637], ["N", 0.1618, 0.6737, 0.7075], ["O", 0.9555, 0.602, 0.7834], ["Zr", 0.7616, 0.9302, 0.8049], ["Zr", 0.4905, 0.4814, 0.6944], ["O", 0.6794, 0.6337, 0.7078], ["N", 0.388, 0.5961, 0.7069], ["Zr", 0.4903, 0.4996, 0.8102], ["O", 0.7288, 0.9504, 0.851], ["Sm", 0.8149, 0.3561, 0.8082], ["Zr", 0.9921, 0.6631, 0.6843], ["O", 0.3395, 0.1723, 0.6544], ["N", 0.2484, 0.6915, 0.7632], ["O", 0.6967, 0.1567, 0.7093], ["O", 0.0471, 0.4164, 0.7844], ["Zr", 0.9814, 0.79, 0.8035], ["O", 0.1632, 0.318, 0.9616], ["Zr", 0.1918, 0.5178, 0.6837], ["Zr", 0.1739, 0.6184, 0.8086], ["N", 0.321, 0.5597, 0.8181], ["O", 0.0303, 0.1706, 0.9057], ["N", 0.143, 0.9458, 0.769], ["Zr", 0.254, 0.9016, 0.8705], ["N", 0.8214, 0.1732, 0.9582], ["O", 0.439, 0.9135, 0.8852], ["Zr", 0.6326, 0.0719, 0.8607], ["O", 0.7124, 0.1029, 0.9024], ["O", 0.369, 0.1672, 0.9653], ["Zr", 0.8061, 0.8153, 0.6828], ["O", 0.293, 0.5788, 0.9008], ["N", 0.0654, 0.5182, 0.8483], ["Zr", 0.9694, 0.9582, 0.7434], ["O", 0.8965, 0.6966, 0.8436], ["Sm", 0.01, 0.3566, 0.9315], ["O", 0.5034, 0.5046, 0.6515], ["Zr", 0.4978, 0.836, 0.6805], ["O", 0.6417, 0.8156, 0.9617], ["Zr", 0.9038, 0.5404, 0.871], ["O", 0.8936, 0.8815, 0.8894], ["Zr", 0.0325, 0.5215, 0.7444], ["O", 0.0352, 0.3713, 0.7146], ["O", 0.8376, 0.6704, 0.6525], ["Zr", 0.2699, 0.8837, 0.7396], ["O", 0.8376, 0.7958, 0.7738], ["O", 0.0943, 0.7376, 0.8944], ["Sm", 0.8167, 0.9732, 0.9302], ["O", 0.8396, 0.6648, 0.962], ["O", 0.8437, 0.1666, 0.6537], ["Zr", 0.6245, 0.1572, 0.9386], ["O", 0.3293, 0.0313, 0.7048], ["O", 0.1493, 0.8448, 0.654], ["N", 0.501, 0.9961, 0.6568], ["O", 0.6042, 0.8686, 0.7727], ["Zr", 0.4368, 0.6937, 0.7512], ["Sm", 0.2095, 0.1534, 0.935], ["Zr", 0.6389, 0.077, 0.7567], ["O", 0.6386, 0.4343, 0.8036], ["O", 0.6093, 0.7502, 0.9042], ["O", 0.6478, 0.7094, 0.8233], ["O", 0.0168, 0.5176, 0.6542], ["O", 0.199, 0.8458, 0.8236], ["O", 0.3336, 0.6587, 0.9637], ["Zr", 0.5338, 0.3096, 0.866], ["O", 0.4241, 0.4247, 0.8545], ["Sm", 0.6465, 0.4936, 0.9329], ["O", 0.984, 0.9907, 0.6533], ["Sm", 0.1115, 0.2486, 0.7972], ["N", 0.9982, 0.8466, 0.7053], ["O", 0.4489, 0.0999, 0.8419], ["Zr", 0.5417, 0.1776, 0.6857], ["N", 0.2199, 0.0666, 0.8815], ["O", 0.6546, 0.3219, 0.6539], ["O", 0.0033, 0.9991, 0.9613], ["O", 0.6545, 0.8246, 0.6526], ["Sm", 0.6903, 0.488, 0.7519], ["Zr", 0.0191, 0.6786, 0.9398], ["O", 0.6711, 0.3388, 0.9642], ["O", 0.3268, 0.2563, 0.7992], ["Zr", 0.2441, 0.4757, 0.8613], ["Zr", 0.4505, 0.7645, 0.9302], ["O", 0.5269, 0.2613, 0.9087], ["O", 0.1705, 0.3527, 0.655], ["N", 0.7273, 0.3098, 0.8576], ["O", 0.4908, 0.4917, 0.9633], ["O", 0.5252, 0.3311, 0.714], ["N", 0.4416, 0.0416, 0.7678], ["O", 0.7443, 0.2999, 0.7604], ["N", 0.7924, 0.9546, 0.711], ["Zr", 0.3272, 0.0667, 0.8], ["Zr", 0.7163, 0.7365, 0.868], ["O", 0.9145, 0.0822, 0.7705], ["O", 0.6854, 0.5352, 0.8807], ["O", 0.0906, 0.1351, 0.7107], ["O", 0.1047, 0.2657, 0.8465], ["Zr", 0.1627, 0.0335, 0.6822], ["Zr", 0.0421, 0.0696, 0.868], ["N", 0.4934, 0.9665, 0.9572], ["O", 0.495, 0.543, 0.7644], ["N", 0.0277, 0.5295, 0.9631]]}, "definitions": "The barrier for holes is the channel's valence edge less the insulator's, and that for electrons is the insulator's conduction edge less the channel's. By our own rule, the glass's valence edge passes over one filled level for every 20 anions, which in oxides usually puts it 0.2 to 0.7 eV under the highest, and with nitrogen can put it further. Its conduction edge passes over up to as many empty levels that are spread over fewer than ten atoms.", "run_times": ["r²SCAN and HSE06 on the channel's crystal in our DFT code (8 atoms): 8 s on 16 vCPUs (Intel Xeon).", "melt, quench and vibrations of the glass with PET-MAD, 6 runs (101 atoms): 1,404 to 2,249 s each on 4 vCPUs (AMD EPYC, Intel Xeon).", "r²SCAN relaxation of the glass in our DFT code, 6 runs (101 atoms): 191 to 884 s each on 16 vCPUs (AMD EPYC, Intel Xeon).", "levels of the glass in our DFT code, once with HSE06 and twice with dielectric-dependent PBE0, 6 runs (101 atoms): 217 to 870 s each on 16 vCPUs (AMD EPYC, Intel Xeon).", "melt and quench of the insulator on the channel with PET-MAD, 10 runs (274 atoms): 856 to 3,423 s each on 16 vCPUs (AMD EPYC, Intel Xeon).", "r²SCAN relaxation of the stack in our DFT code, 10 runs (370 atoms): 209 to 352 s each on 16 vCPUs (AMD EPYC)."]}